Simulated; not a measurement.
{"formula": "SmRe4Si2", "space_group": "P4_2/mnm", "property": "Bader charges", "method": {"name": "r²SCAN, with Bader's analysis of the density", "program": "our DFT code", "known_error": "In our tests on ten compounds of lanthanides with 4f in the core, our DFT code's charge on the lanthanide was 0.03 to 0.08 e higher than VASP's, and no other element's differed by more."}, "notes": ["A Bader charge is not an oxidation state: in a salt it's usually smaller, and in an alloy it also counts how the atoms share the space.", "Our own script averages the atoms' charges, and gives any maximum of the density on a bond between two like atoms of a non-metal or metalloid to those atoms.", "Electrons between the atoms, as in an electride, count as an atom's unless the density has a maximum there.", "The values leave out spin–orbit coupling.", "The remaining notes are on the crystal's structure and ground state.", "A real form can lie above another if it is made at high pressure or temperature. DFT can also misrank two forms, as r²SCAN puts rutile above anatase, and hcp Co above bcc.", "Sm is calculated as trivalent, with its 4f electrons held in the core, so their moment and levels are left out. Its PAW file is pslibrary's, regenerated with an added f projector that was set by agreement with VASP.", "The ground state's values with spin–orbit coupling are our DFT code's without it, plus the changes that VASP finds in r²SCAN, since our DFT code can't add it with our PAW files that hold 4f electrons in the core."], "caution": "The crystal's structure or ground state is in some doubt; see the notes after the results.", "structure": {"cell": {"a": 7.407, "c": 4.125}, "sites": [["Sm", "2a", 0, 0, 0], ["Re", "8i", 0.1576, 0.5929, 0], ["Si", "4f", 0.2903, 0.2903, 0]], "relaxed_in": "r²SCAN", "starting_structure": "a calculated one from the Materials Project"}, "values": {"mean_charges_e": {"Sm": 1.57, "Re": -0.37, "Si": -0.04}, "mean_basin_volumes_Å3": {"Sm": 16.2, "Re": 17.6, "Si": 13.3}}, "ground_state": {"method": "r²SCAN", "program": "our DFT code", "energy_above_hull_meV_per_atom": 18, "magnetic_order_without_4f_moments": "none"}, "notes_on_the_results": {"notes": ["The remaining notes are on the crystal's structure and ground state.", "The crystal lies 18 meV per atom above another structure of this formula, one built by analogy with a form of NdRe₄Si₂, in space group Pnnm."]}, "run_times": {"this_property": ["Our DFT code, r²SCAN single point with Bader charges (14 atoms, 384 k-points): 60 s on 4 vCPUs (AMD EPYC)."]}}